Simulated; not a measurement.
{"formula": "La2ZnS4", "space_group": "Pnma", "property": "band gap under pressure", "method": {"name": "r²SCAN+rVV10, from cells of slightly less and more volume with the shape and atoms relaxed, at 0 K", "program": "dft", "known_error": "In our tests of r²SCAN on nine mostly stiff crystals without moments, the gap's dE/d ln V was on average 1.0 eV from the measured one and its dE/dP 7 meV per GPa, though a soft crystal's error per GPa can be many times that."}, "notes": ["The remaining notes are on the crystal's structure and ground state.", "The gap in r²SCAN+rVV10 is typically 20 to 30% too narrow, by our tests."], "caution": "Some of these results are doubtful; see the notes after them.", "values": {"gap_slope_with_pressure_meV_per_GPa": -3.3, "gap_slope_with_log_volume_eV": 0.2, "least_direct_gap_slope_with_log_volume_eV": -0.76, "hydrostatic_bulk_modulus_GPa": 59.1}, "structure": {"cell": {"a": 14.112, "b": 8.438, "c": 6.4}, "sites": [["La", "4a", 0, 0, 0], ["La", "4c", 0.229, 0.25, 0.4829], ["Zn", "4c", 0.4051, 0.25, 0.9066], ["S", "4c", 0.0616, 0.25, 0.7329], ["S", "4c", 0.4101, 0.25, 0.2645], ["S", "8d", 0.1693, 0.5291, 0.2515]], "relaxed_in": "r²SCAN+rVV10", "starting_structure": "a guess, made by putting other elements into another crystal's structure, and relaxing or resizing it with learned potentials"}, "ground_state": {"method": "r²SCAN+rVV10", "program": "dft", "energy_above_hull_meV_per_atom": 95, "band_gap_eV": 3.01, "magnetic_order": "none"}, "notes_on_the_results": {"notes": ["With 2% less and more volume (steps of 0.02 in ln V), and the shape and atoms relaxed, the pressure changes by +1.20 and −1.16 GPa, which is a bulk modulus of 59.1 GPa. Each 1% of volume changes a by 0.57%, b by 0.13% and c by 0.30%.", "The r²SCAN+rVV10 gap changes by −8 meV when squeezed and by 0 meV when stretched, so dE/d ln V is 0.20 eV and dE/dP is −3.3 meV per GPa. The two sides differ, so that slope is rough.", "The least direct gap changes by +17 meV when squeezed and by −13 meV when stretched, so its dE/d ln V is −0.76 eV and its dE/dP is 12.8 meV per GPa.", "A slope of under 1 eV in the volume is within the method's error, so even its sign is unsure."]}, "run_times": {"this_property": ["r²SCAN+rVV10 relaxation in a fixed cell, 8 runs (28 atoms, 48 k-points): from 17 s to 38 s (both of those: 3 steps) on 16 vCPUs (AMD EPYC), summing to 3.7 min.", "r²SCAN+rVV10 single point with band energies, 3 runs (28 atoms): from 22 s (18 k-points, bands at 34 k-points) to 24 s (12 k-points, bands at 35 k-points) on 16 vCPUs (AMD EPYC), summing to 68 s.", "Together these used 78 vCPU-minutes."]}}